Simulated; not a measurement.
{"series": "Cu(hfac)(cod)* → Cu(hfac)* + cod* (cod is 1,5-cyclooctadiene, C8H12) (hfac is hexafluoroacetylacetonate, C5HO2F6) on θ-CuAl₂(001)", "what_changes": "the layer that covers the face", "about": "These values are gathered from the members' own records, and the series may have further members that aren't given here. A pair of members is compared in the methods that have both. The methods disagree on it if two put it in opposite orders, each by more than any stated margin, and it's otherwise too close to tell if one is within that margin. Signs are counted likewise. A percentage is null where the mean size is within the margin. Agreement between methods doesn't show that they're right.", "quantities": [{"quantity": "the top above the free molecule, in eV", "methods_and_checks": ["Plane-wave PAW DFT. rev-vdW-DF2 made the structures and vibrations, from starts that learned potentials proposed, and r²SCAN+rVV10, optB88-vdW and RPBE are single points on those structures. optB88-vdW is close kin to rev-vdW-DF2, so their agreement shows little. RPBE has no dispersion, so it binds large fragments too weakly, to the slab and to each other. A star marks what is adsorbed. Energies are electronic, with no zero-point energy unless they say so. PET-MAD ran with D3 dispersion. A covered cell keeps its whole layer, and no barrier to getting through that is counted. Against 15 barriers of small molecules on Ru, Rh, Ir and NiAl, derived from measurements (three are those of functionals that match molecular beams, one of them RPBE), the mean absolute error was 0.41 eV (46% of the mean size) in rev-vdW-DF2, 0.50 (55%) in r²SCAN+rVV10, 0.35 (39%) in optB88-vdW and 0.16 (18%) in RPBE. On average rev-vdW-DF2 put the 7 from the gas 0.56 eV (77%) too low, the 5 splittings on the surface 0.29 eV (31%) too low and the 3 recombinations 0.28 eV (22%) too high. In rev-vdW-DF2, 29 differences between them of over 0.2 eV (0.87 on average) were 58% off, and 86% had the right sign. So rev-vdW-DF2 missed our pass mark (0.2 eV and 25%, with differences under 50% off and 85% right in sign). RPBE met it. Trends between faces are barely tested. No measured case had a halogen, a precursor or a large ligand, or was on Mo or a silicide. That check is of clean faces. Among spectators only two values were checked, water's binding among O on Ru and CO's barrier to burning among O on Rh (with 0.44 of a layer, against the measured 0.5), and the mean absolute error was 0.18 eV (20% of the mean size) in rev-vdW-DF2, 0.33 (37%) in r²SCAN+rVV10, 0.18 (21%) in optB88-vdW and 0.27 (30%) in RPBE. These are too few for a pass."], "members": [{"member": "none", "r²SCAN+rVV10": -2.39, "optB88-vdW": -2.69, "RPBE": -0.22}, {"member": "CH3CH(CH2)CH3*, 3 in the cell, or 1.6 a nm² (CH3CH(CH2)CH3 is isobutyl, C4H9)", "note": "Its own record lists doubts. ", "rev-vdW-DF2": -2.31, "r²SCAN+rVV10": -2.39, "optB88-vdW": -2.82, "RPBE": 0.4}, {"member": "hfac*, 3 in the cell, or 1.6 a nm² (hfac is hexafluoroacetylacetonate, C5HO2F6)", "note": "Its own record lists doubts. ", "r²SCAN+rVV10": -1.67, "optB88-vdW": -2.05, "RPBE": 0.94}, {"member": "C2H5*, 7 in the cell, or 3.8 a nm²", "note": "Its own record lists doubts. ", "rev-vdW-DF2": -1.79, "r²SCAN+rVV10": -2.17, "RPBE": 1.68}, {"member": "CH3*, 7 in the cell, or 3.8 a nm²", "note": "Its own record lists doubts.", "rev-vdW-DF2": -2.39, "r²SCAN+rVV10": -2.62, "optB88-vdW": -2.93, "RPBE": 0.54}, {"member": "Al*, 29 in the cell, or 15.9 a nm²", "note": "Its own record lists doubts.", "rev-vdW-DF2": -2.36, "r²SCAN+rVV10": -2.53, "optB88-vdW": -2.7, "RPBE": -0.25}, {"member": "Cu*, 40 in the cell, or 21.9 a nm²", "note": "On the lowest proposed path DFT couldn't converge this step's saddle, so the barrier is only an estimate, which may be too high or too low. Its own record lists doubts. ", "r²SCAN+rVV10": -2.49, "optB88-vdW": -1.88, "RPBE": 0.63}]}]}